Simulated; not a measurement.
{"formula": "Ca4Au5Ge2", "space_group": "P2/m", "property": "optical response and colour of a metal", "method": {"name": "r²SCAN", "program": "dft", "known_error": "In our tests on 21 metals, its reflectance near 633 nm missed the measured one by 4 percentage points in the median, but by 19 to 28 in copper, TiN and AuAl₂, and in an earlier test by 38 in VN."}, "notes": ["The spectrum is that of independent particles, without local fields or spin–orbit coupling. The free electrons' damping isn't calculated, but taken as 0.1 eV. The transitions between bands are smeared by 0.1 eV, and their lifetimes, which would smooth peaks and dips, are left out.", "A reflectance is a flat surface's at normal incidence, and the colour is that of its mirror reflection in daylight. They and ε are means over polarisations. The film is free-standing and has that mean ε, and the sunlight is AM1.5G. The sphere is far smaller than the wavelength, and a value for a range is a mean over photon energy.", "r²SCAN puts the filled d bands of Au too high, so any transitions from them begin too low, in a true metal by some tenths of an eV.", "The lowest plasmon is taken as the first energy at which ε₁ rises through zero with an ε₂ under 2, or under 5 if that zero is sharp. The strongest peak of energy loss can lie far higher. Over 8 eV ε₁ often grazes zero, so the plasmon can be many eV wide, and another zero could have counted. Its energy hasn't been tested against measurement."], "structure": {"cell": {"a": 7.045, "b": 4.158, "c": 8.493, "beta": 94.26}, "sites": [["Ca", "2m", 0.2488, 0, 0.5911], ["Ca", "2m", 0.2828, 0, 0.1229], ["Au", "1b", 0, 0.5, 0], ["Au", "2n", 0.0513, 0.5, 0.3345], ["Au", "2n", 0.3454, 0.5, 0.8602], ["Ge", "2n", 0.4248, 0.5, 0.3658]], "relaxed_in": "r²SCAN", "starting_structure": "a calculated one from the Alexandria database"}, "values": {"unscreened_plasma_energy_of_free_electrons_eV": 3.86, "least_unscreened_plasma_energy_over_polarisations_eV": 3.48, "polarisation_of_plasmon_and_onset": "in the direction in which the crystal conducts best", "lowest_plasmon_eV": 11.48, "interband_onset_eV": null, "reflectance_percent": {"450 nm": 46, "550 nm": 51, "633 nm": 53, "650 nm": 53}, "permittivity_at_633_nm": {"ε1": -9.2, "ε2": 13}, "interband_ε2": {"0.5 eV": 45, "0.75 eV": 29, "1 eV": 31, "1.25 eV": 24, "1.5 eV": 25, "2 eV": 12, "3 eV": 9.2, "5 eV": 5.8}, "plasmonic_quality_−ε1/ε2_at_633_nm": 0.73, "colour_CIELAB": {"L*": 77, "a*": 0, "b*": 5, "C*": 5}, "sunlight_absorbed_by_an_opaque_piece_percent": 41, "daylight_through_a_10_nm_film_percent": 40, "width_of_hyperbolic_range_eV": 0.34, "absorption_of_a_small_sphere_in_water_um2_per_um3": {"400 to 700 nm": 20, "700 to 1350 nm": 10}, "mean_interband_ε2_from_800_to_2500_nm": 29}, "ground_state": {"method": "r²SCAN", "program": "dft", "energy_above_hull_meV_per_atom": 91, "magnetic_order": "none"}, "notes_on_the_results": {"notes": ["The free electrons' plasma energy is 3.86 eV (4.1 at 27° from c, 3.9 along b and 3.5 at 31° from a). The plasmon is given for light polarised in the direction in which the crystal conducts best. With the transitions between bands, the lowest plasmon lies at 11.48 eV, where that polarisation's ε₁ rises through zero and ε₂, with the free electrons' part, is 0.93.", "For light polarised in the direction in which the crystal conducts best, the ε₂ of the transitions between bands is already over 1 at 0.3 eV, the lowest energy that is looked at, so no onset is given. A clear window, in which it stays under 1 just above the plasmon, is looked for only where the plasmon lies under 5 eV.", "At 633 nm, by axis, ε is −19 + 17i at 43° from a, −11 + 17i at 47° from c and 2.5 + 3.0i along b. Depending on the polarisation, the reflectance runs from 16 to 75%, a contrast of 60 points by the unrounded values.", "Between 0.5 and 5 eV, a small sphere of it in water absorbs with its most prominent peak at 1.41 eV, where its cross-section for each volume is 20 μm² per μm³ and ε is −3.5 + 3.0i for the polarisation that absorbs most. By 5 eV that cross-section has risen further, to 71. The sphere's plasmon needs ε₁ near −3.5 and a small ε₂.", "From 2.04 eV to 2.38 eV the crystal is hyperbolic: ε₁ is negative for one polarisation and positive for another, and in both larger in size than ε₂. The loss matters least at 2.20 eV, where ε is −13 + 10i at 43° from a and 4.2 + 3.4i along b. Its lower end is set by the positive ε₁, and just beyond it ε is 3.0 + 3.1i along b. Its upper end is set by the negative ε₁, and just beyond it ε is −8.3 + 8.4i at 28° from a."]}, "run_times": {"this_property": ["r²SCAN single point with independent-particle optics (11 atoms, 240 k-points, 120-point k-mesh for the optics, 174 bands, k·p interpolation between the k-points): 41 s on 16 vCPUs (Intel Xeon)."]}}